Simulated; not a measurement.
{"series": "Al(CH3CH(CH2)CH3)* → Al* + CH3CH(CH2)CH3* (CH3CH(CH2)CH3 is isobutyl, C4H9), on the clean faces of conductors", "what_changes": "the face", "about": "These values are gathered from the members' own records, and the series may have further members that aren't given here. A pair of members is compared in the methods that have both. The methods disagree on it if two put it in opposite orders, each by more than any stated margin, and it's otherwise too close to tell if one is within that margin. Signs are counted likewise. A percentage is null where the mean size is within the margin. Agreement between methods doesn't show that they're right.", "quantities": [{"quantity": "the reaction's energy, in eV", "methods_and_checks": ["Plane-wave PAW DFT. rev-vdW-DF2 made the structures and vibrations, from starts that learned potentials proposed, and r²SCAN+rVV10, optB88-vdW and RPBE are single points on those structures. optB88-vdW is close kin to rev-vdW-DF2, so their agreement shows little, and RPBE has no dispersion, so it binds large fragments too weakly. A star marks what is adsorbed. Each fragment is alone in its cell on a clean face, where a film that grows is crowded and rough. Energies are electronic, with no zero-point energy unless they say so. Against 9 binding energies of H, O and small molecules on Ru, Rh and Ir, derived from measurements, the mean absolute error was 0.33 eV (29% of the mean size) in rev-vdW-DF2, 0.49 (43%) in r²SCAN+rVV10, 0.33 (29%) in optB88-vdW and 0.29 (25%) in RPBE. In rev-vdW-DF2, all of them were too strong. RPBE's error is mostly that of NH₃ and two alkanes, which it binds too weakly or not at all. In rev-vdW-DF2, 7 differences between them of over 0.2 eV (0.61 on average) were 25% off, and 100% had the right sign. So rev-vdW-DF2 missed our pass mark (0.2 eV and 25%, with differences under 50% off and 85% right in sign). Trends between faces are barely tested. No measured case had a halogen, a precursor or a large ligand, or was on Mo or a compound. In all 26 whole reactions that were checked against tabulated enthalpies (of metal halides, carbonyls and RuO₄), all four methods put the way from the gaseous precursor to the film too far uphill, by a mean 1.6 to 1.9 eV a molecule (47% to 57% of the mean size). Their spread doesn't show this error, and how it's shared among the steps is unknown."], "members": [{"member": "Al₃Sc(111)", "rev-vdW-DF2": 0.27, "r²SCAN+rVV10": 0.3, "optB88-vdW": 0.32, "RPBE": 0.59}, {"member": "Al₃Ta(110)", "rev-vdW-DF2": -0.05, "r²SCAN+rVV10": 0.07, "optB88-vdW": -0.08, "RPBE": -0.05}, {"member": "Al₃Ti(110)", "rev-vdW-DF2": 0.52, "r²SCAN+rVV10": 0.63, "optB88-vdW": 0.5, "RPBE": 0.52}, {"member": "CoAl(110)", "rev-vdW-DF2": 0.54, "r²SCAN+rVV10": 0.51, "optB88-vdW": 0.68, "RPBE": 1.1}, {"member": "D0₂₃-ZrAl₃(110)", "rev-vdW-DF2": 0.05, "r²SCAN+rVV10": 0.07, "optB88-vdW": 0.05, "RPBE": 0.09}, {"member": "IrAl(110)", "rev-vdW-DF2": 0.69, "r²SCAN+rVV10": 0.76, "optB88-vdW": 0.77, "RPBE": 1.15}, {"member": "NiAl(100)", "rev-vdW-DF2": -0.28, "r²SCAN+rVV10": -0.34, "optB88-vdW": -0.27, "RPBE": 0.06}, {"member": "NiAl(110)", "rev-vdW-DF2": 1.25, "r²SCAN+rVV10": 1.39, "optB88-vdW": 1.27, "RPBE": 1.66}, {"member": "Ni₂Al₃(10-11)", "rev-vdW-DF2": -0.24, "r²SCAN+rVV10": -0.2, "optB88-vdW": -0.24, "RPBE": -0.1}, {"member": "RhAl(110)", "rev-vdW-DF2": 0.83, "r²SCAN+rVV10": 0.92, "optB88-vdW": 0.89, "RPBE": 1.3}, {"member": "RuAl(100)", "rev-vdW-DF2": -0.26, "r²SCAN+rVV10": -0.08, "optB88-vdW": -0.33, "RPBE": -0.33}, {"member": "RuAl(110)", "rev-vdW-DF2": 0.07, "r²SCAN+rVV10": 0.02, "optB88-vdW": 0.25, "RPBE": 0.7}, {"member": "γ-TiAl(110)", "rev-vdW-DF2": 1.09, "r²SCAN+rVV10": 1.28, "optB88-vdW": 1.06, "RPBE": 1.12}, {"member": "η₂-CuAl(001)", "rev-vdW-DF2": -0.25, "r²SCAN+rVV10": -0.19, "optB88-vdW": -0.28, "RPBE": 0.01}, {"member": "θ-CuAl₂(001)", "rev-vdW-DF2": -0.18, "r²SCAN+rVV10": -0.03, "optB88-vdW": -0.22, "RPBE": -0.14}, {"member": "θ-CuAl₂(101)", "rev-vdW-DF2": 0.06, "r²SCAN+rVV10": -0.02, "optB88-vdW": 0.06, "RPBE": 0.2}], "agreement": {"margin": 0.05, "all methods but RPBE": {"on_each_member's_sign": {"agree": 11, "disagree": 1, "too_close_to_tell": 4}, "on_each_pair's_order": {"agree": 102, "disagree": 4, "too_close_to_tell": 14}}, "all methods": {"on_each_member's_sign": {"agree": 9, "disagree": 2, "too_close_to_tell": 5}, "on_each_pair's_order": {"agree": 90, "disagree": 15, "too_close_to_tell": 15}}, "r²SCAN+rVV10 against rev-vdW-DF2": {"on_each_member's_sign": {"agree": 11, "disagree": 0, "too_close_to_tell": 5}, "on_each_pair's_order": {"agree": 104, "disagree": 1, "too_close_to_tell": 15}, "mean_difference": 0.0612, "mean_absolute_difference_as_percent_of_the_mean_size": 21.4, "mean_absolute_difference_in_changes_between_members_as_percent_of_their_mean_size": 17.5}, "optB88-vdW against rev-vdW-DF2": {"on_each_member's_sign": {"agree": 14, "disagree": 0, "too_close_to_tell": 2}, "on_each_pair's_order": {"agree": 108, "disagree": 0, "too_close_to_tell": 12}, "mean_difference": 0.02, "mean_absolute_difference_as_percent_of_the_mean_size": 11.5, "mean_absolute_difference_in_changes_between_members_as_percent_of_their_mean_size": 12.8}, "RPBE against rev-vdW-DF2": {"on_each_member's_sign": {"agree": 12, "disagree": 1, "too_close_to_tell": 3}, "on_each_pair's_order": {"agree": 96, "disagree": 8, "too_close_to_tell": 16}, "mean_difference": 0.236, "mean_absolute_difference_as_percent_of_the_mean_size": 59.0, "mean_absolute_difference_in_changes_between_members_as_percent_of_their_mean_size": 45.5}}}, {"quantity": "the barrier, as the rise from the reactants to the highest of them, the top and the products, in eV", "methods_and_checks": ["Plane-wave PAW DFT. rev-vdW-DF2 made the structures and vibrations, from starts that learned potentials proposed, and r²SCAN+rVV10, optB88-vdW and RPBE are single points on those structures. optB88-vdW is close kin to rev-vdW-DF2, so their agreement shows little, and RPBE has no dispersion, so it binds large fragments too weakly. A star marks what is adsorbed. Each fragment is alone in its cell on a clean face, where a film that grows is crowded and rough. Energies are electronic, with no zero-point energy unless they say so. Against 15 barriers of small molecules on Ru, Rh, Ir and NiAl, derived from measurements (three are those of functionals that match molecular beams, one of them RPBE), the mean absolute error was 0.41 eV (46% of the mean size) in rev-vdW-DF2, 0.50 (55%) in r²SCAN+rVV10, 0.35 (39%) in optB88-vdW and 0.16 (18%) in RPBE. On average rev-vdW-DF2 put the 7 from the gas 0.56 eV (77%) too low, the 5 splittings on the surface 0.29 eV (31%) too low and the 3 recombinations 0.28 eV (22%) too high. In rev-vdW-DF2, 29 differences between them of over 0.2 eV (0.87 on average) were 58% off, and 86% had the right sign. So rev-vdW-DF2 missed our pass mark (0.2 eV and 25%, with differences under 50% off and 85% right in sign). RPBE met it. Trends between faces are barely tested. No measured case had a halogen, a precursor or a large ligand, or was on Mo or a silicide. In all 26 whole reactions that were checked against tabulated enthalpies (of metal halides, carbonyls and RuO₄), all four methods put the way from the gaseous precursor to the film too far uphill, by a mean 1.6 to 1.9 eV a molecule (47% to 57% of the mean size). Their spread doesn't show this error, and how it's shared among the steps is unknown."], "members": [{"member": "Al₃Sc(111)", "rev-vdW-DF2": 1.19, "r²SCAN+rVV10": 1.37, "optB88-vdW": 1.19, "RPBE": 1.35}, {"member": "Al₃Ta(110)", "rev-vdW-DF2": 0.61, "r²SCAN+rVV10": 0.7, "optB88-vdW": 0.63, "RPBE": 0.59}, {"member": "Al₃Ti(110)", "rev-vdW-DF2": 1.08, "r²SCAN+rVV10": 1.25, "optB88-vdW": 1.1, "RPBE": 1.24}, {"member": "CoAl(110)", "rev-vdW-DF2": 1.3, "r²SCAN+rVV10": 1.34, "optB88-vdW": 1.41, "RPBE": 1.74}, {"member": "D0₂₃-ZrAl₃(110)", "rev-vdW-DF2": 0.84, "r²SCAN+rVV10": 0.84, "optB88-vdW": 0.87, "RPBE": 0.85}, {"member": "IrAl(110)", "rev-vdW-DF2": 1.55, "r²SCAN+rVV10": 1.8, "optB88-vdW": 1.59, "RPBE": 2.05}, {"member": "NiAl(100)", "rev-vdW-DF2": 0.68, "r²SCAN+rVV10": 0.7, "optB88-vdW": 0.74, "RPBE": 1.11}, {"member": "NiAl(110)", "note": "On a rigid slab the saddle has no imaginary mode, so its lowest one is left out of the rates.", "rev-vdW-DF2": 1.49, "r²SCAN+rVV10": 1.65, "optB88-vdW": 1.51, "RPBE": 1.9}, {"member": "Ni₂Al₃(10-11)", "rev-vdW-DF2": 0.86, "r²SCAN+rVV10": 0.96, "optB88-vdW": 0.92, "RPBE": 1.02}, {"member": "RhAl(110)", "rev-vdW-DF2": 1.38, "r²SCAN+rVV10": 1.47, "optB88-vdW": 1.41, "RPBE": 1.87}, {"member": "RuAl(100)", "rev-vdW-DF2": 0.13, "r²SCAN+rVV10": 0.36, "optB88-vdW": 0.05, "RPBE": 0.23}, {"member": "RuAl(110)", "rev-vdW-DF2": 0.85, "r²SCAN+rVV10": 0.93, "optB88-vdW": 0.93, "RPBE": 1.26}, {"member": "γ-TiAl(110)", "rev-vdW-DF2": 1.23, "r²SCAN+rVV10": 1.4, "optB88-vdW": 1.24, "RPBE": 1.33}, {"member": "η₂-CuAl(001)", "rev-vdW-DF2": 0.42, "r²SCAN+rVV10": 0.4, "optB88-vdW": 0.46, "RPBE": 0.62}, {"member": "θ-CuAl₂(001)", "note": "On a rigid slab the saddle has no imaginary mode, so its lowest one is left out of the rates.", "rev-vdW-DF2": 0.36, "r²SCAN+rVV10": 0.47, "optB88-vdW": 0.37, "RPBE": 0.5}, {"member": "θ-CuAl₂(101)", "rev-vdW-DF2": 0.76, "r²SCAN+rVV10": 0.8, "optB88-vdW": 0.78, "RPBE": 0.97}], "agreement": {"margin": 0.05, "all methods but RPBE": {"on_each_member's_sign": {"agree": 15, "disagree": 0, "too_close_to_tell": 1}, "on_each_pair's_order": {"agree": 108, "disagree": 2, "too_close_to_tell": 10}}, "all methods": {"on_each_member's_sign": {"agree": 15, "disagree": 0, "too_close_to_tell": 1}, "on_each_pair's_order": {"agree": 102, "disagree": 6, "too_close_to_tell": 12}}, "r²SCAN+rVV10 against rev-vdW-DF2": {"on_each_member's_sign": {"agree": 16, "disagree": 0}, "on_each_pair's_order": {"agree": 110, "disagree": 2, "too_close_to_tell": 8}, "mean_difference": 0.107, "mean_absolute_difference_as_percent_of_the_mean_size": 11.9, "mean_absolute_difference_in_changes_between_members_as_percent_of_their_mean_size": 19.1}, "optB88-vdW against rev-vdW-DF2": {"on_each_member's_sign": {"agree": 15, "disagree": 0, "too_close_to_tell": 1}, "on_each_pair's_order": {"agree": 114, "disagree": 0, "too_close_to_tell": 6}, "mean_difference": 0.0294, "mean_absolute_difference_as_percent_of_the_mean_size": 4.3, "mean_absolute_difference_in_changes_between_members_as_percent_of_their_mean_size": 8.7}, "RPBE against rev-vdW-DF2": {"on_each_member's_sign": {"agree": 16, "disagree": 0}, "on_each_pair's_order": {"agree": 108, "disagree": 4, "too_close_to_tell": 8}, "mean_difference": 0.244, "mean_absolute_difference_as_percent_of_the_mean_size": 26.7, "mean_absolute_difference_in_changes_between_members_as_percent_of_their_mean_size": 40.5}}}]}